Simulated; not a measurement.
{"formula": "Co2FeGe", "space_group": "Fm-3m", "property": "dilute substitutional solute", "of": {"solute": "P"}, "method": {"name": "r²SCAN supercell, relaxed in a fixed cell and corrected for its strain", "program": "dft", "known_error": "In pure non-magnetic metals, plain r²SCAN missed 22 measured heats of solution by 0.13 eV on average and up to 0.5, 32 changes of volume by 0.6 Å³ and up to 3.8, with transition metals' the worst, and 18 bindings with a vacancy by 0.07 eV and up to 0.2, and all three heats at saturation were 0.3 to 0.7 eV too high; no compound was checked; no magnet was checked in this functional."}, "notes": ["One atom of P took the place of one of Ge or Fe or Co in a ferromagnetic supercell of 64 atoms that repeats every 9.9 Å, and the atoms were relaxed in the fixed cell. Each of three unlike sites was calculated.", "The remaining notes are on the crystal's structure and ground state.", "r²SCAN can give a metal moments that are too large, or that the real one lacks, and can choose the wrong order."], "caution": "Some of these results are doubtful; see the notes after them.", "structure": {"cell": {"a": 5.703}, "sites": [["Co", "8c", 0.25, 0.25, 0.25], ["Fe", "4a", 0, 0, 0], ["Ge", "4b", 0.5, 0.5, 0.5]], "relaxed_in": "r²SCAN", "starting_structure": "a calculated one from the Materials Project"}, "values": {"replaces": "Ge", "heat_of_solution_from_its_element_eV": -0.43, "chemical_potential_of_the_replaced_atom_for_that_heat_from_its_element_eV": -0.39, "heat_of_solution_at_saturation_eV": 0.69, "change_of_volume_Å3_per_solute_atom": -1.9}, "ground_state": {"method": "r²SCAN", "program": "dft", "energy_above_hull_meV_per_atom": 0, "magnetic_order": "ferromagnetic"}, "notes_on_the_results": {"notes": ["Its heat of solution on Ge is −0.43 eV, counted from black P (space group Cmce; measured enthalpies usually start from red P or else from white P, which lies higher), so dissolving it gives off heat. That is for the growth of the host that favours the solute most, with a chemical potential, counted from the element at 0 K, of −0.39 eV for Ge, in equilibrium with elemental Co and solid Fe₂Co₃Ge from Alexandria. The heat would be 0.53 eV on Fe and 2.51 eV on Co, in the growth that favours each. So those differences needn't be site preferences. The P prefers the site of Ge to that of Fe by 1.15 eV where the host is grown poorest in Ge, the site of Ge to that of Fe by 0.78 eV where it is poorest in Fe, and the site of Ge to that of Fe by 1.08 eV where it is poorest in Co. At saturation the heat on Ge is 0.69 eV, with chemical potentials, counted from the elements at 0 K, of −0.86 eV for P and −0.13 eV for Ge, in equilibrium with solid Co₂GeP from Alexandria and solid FeCo from the Materials Project. That heat depends on how stable solid Co₂GeP really is, for which only a predicted structure was used. The higher the heat at saturation, the less dissolves.", "With the P on Ge, relaxing moves the nearest atoms: 8 Co by 0.06 Å inwards; 6 Fe by 0.02 Å outwards. The P stays on the site, and as nearest neighbours has 8 Co at 2.41 Å and 6 Fe at 2.87 Å. By the cell's stress and the host's bulk modulus, each atom of P would shrink the crystal by 1.9 Å³, or 16% of a mean atom's volume. The P has next to no moment. It changes the crystal's net moment by +0.99 μB.", "On Fe the P would change the volume by +0.5 Å³, and has 8 Co at 2.40 Å and 6 Ge at 2.92 Å. On Co it would change the volume by +5.9 Å³, and has 4 Fe at 2.22 to 2.51 Å, 4 Ge at 2.55 to 2.89 Å and 6 Co at 2.60 to 3.17 Å.", "No site between the atoms was calculated. Each cell was relaxed again after the P had been pushed 0.3 Å off its place, so that no symmetry could hold it. That lowered the cell's energy by 0.18 eV for the lone P on Co, and the results above are for that form. A lower form may still have been missed. Zero-point motion and the entropy of vibrations are left out."]}, "run_times": {"this_property": ["Choice of a supercell: 4 s on 16 vCPUs (AMD EPYC).", "r²SCAN single point (4 atoms, 3,456 k-points, spin-polarised): 11 s on 4 vCPUs (AMD EPYC).", "r²SCAN single point, 2 runs (4 atoms, 3,456 k-points, spin-polarised): 10 s each on 4 vCPUs (AMD EPYC).", "r²SCAN single point, 3 runs (64 atoms, 6×6×6 k-mesh, spin-polarised): 2.0 to 2.7 min each on 16 vCPUs (AMD EPYC), summing to 6.7 min.", "r²SCAN single point (64 atoms, 6×6×6 k-mesh, spin-polarised): 15 min on 32 vCPUs (Intel Xeon).", "r²SCAN relaxation in a fixed cell, 10 runs (64 atoms, 3×3×3 k-mesh, spin-polarised): from 25 s (3 steps) to 5.8 min (8 steps) on 16 vCPUs (AMD EPYC), summing to 21 min.", "Together these used 15 vCPU-hours.", "Its runs, timed or not, include those on the perfect crystal, but not any shared ones behind its elements' energies and its competing phases."]}}